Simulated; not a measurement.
{"formula": "LiEuVF6", "space_group": "C2/c", "property": "band gap", "method": {"name": "HSE06, without phonons or spin–orbit coupling", "program": "our DFT code", "known_error": "In our tests on three rock-salt chalcogenides of divalent europium, HSE06's gap was 1 to 1.5 eV narrower than the measured one, and we have no test on its other compounds."}, "notes": ["With divalent europium this gap depends on the code: VASP's is usually about 0.3 eV narrower than our DFT code's.", "HSE06 can hold up moments and open a false gap in a compound that is really a metal, as many with one d electron or a mixed valence are.", "HSE06 with spin–orbit coupling isn't set up here for magnets.", "Coordinates of k are in the reciprocal axes of the conventional cell.", "The remaining notes are on the crystal's structure and ground state.", "The crystal's structure is within 0.1 Å of space group P-31c.", "r²SCAN can make the volume of a compound of divalent Eu 5% too small.", "r²SCAN+U can choose the wrong magnetic order, or give one to a crystal that really has none.", "With a U, an order of the d orbitals can distort a crystal far more than it really does."], "caution": "Some of these results are doubtful; see the notes after them.", "values": {"band_gap_eV": 0.3, "gap_type": "direct", "valence_top_at": "zone-boundary point k = (0.5, 0.5, 0)", "conduction_bottom_at": "zone-boundary point k = (0.5, 0.5, 0)", "least_direct_gap_eV": 0.3, "band_gap_with_spin_orbit_eV": null, "sizes_of_the_largest_moments_within_atomic_spheres_μB": {"Eu": 6.65, "V": 1.66}}, "structure": {"cell": {"a": 5.203, "b": 8.961, "c": 10.242, "beta": 90.4}, "sites": [["Li", "4e", 0, 0.3331, 0.25], ["Eu", "4a", 0, 0, 0], ["V", "4e", 0, 0.6676, 0.25], ["F", "8f", 0.1398, 0.4974, 0.8586], ["F", "8f", 0.1763, 0.1814, 0.8591], ["F", "8f", 0.1834, 0.1785, 0.3585]], "relaxed_in": "r²SCAN+U (U = 1 eV on V)", "starting_structure": "a guess, made by putting other elements into another crystal's structure, and relaxing or resizing it with learned potentials"}, "ground_state": {"method": "r²SCAN+U", "program": "our DFT code", "energy_above_hull_meV_per_atom": 36, "band_gap_eV": 0.0, "magnetic_order": "ferromagnetic"}, "notes_on_the_results": {"notes": ["Those differ slightly, which adds to the error of any difference between the runs, and can by itself fail a check.", "Both edges belong to the majority spin.", "The remaining notes are on the crystal's structure and ground state.", "The crystal's relaxation began in space group P-31c with 18 atoms in the primitive cell, and didn't keep that symmetry.", "r²SCAN puts europium's filled 4f states too high, which often closes a gap, and then makes its magnetic order unreliable. In that functional the crystal's electrons nearly fill whole bands, so the real one may well be a semiconductor."]}, "run_times": {"this_property": ["Our DFT code, HSE06 single point with band energies, 3 runs (18 atoms, 75 k-points, spin-polarised): from 25 min to 32 min (both of those: bands at 11 k-points) on 16 vCPUs (Intel Xeon), summing to 84 min.", "Our DFT code, PBEsol+U single point (18 atoms, 12 k-points, spin-polarised): 29 s on 4 vCPUs (Intel Xeon).", "Our DFT code, PBEsol+U search for the lowest filling of the orbitals (18 atoms, 12 k-points, spin-polarised, light settings): 4.7 min on 4 vCPUs (Intel Xeon).", "Our DFT code, PBEsol+U single point (18 atoms, 12 k-points, spin-polarised): 10 s on 4 vCPUs (Intel Xeon).", "Together these used 23 vCPU-hours."]}}